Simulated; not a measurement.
{"formula": "C8H8Cl2O6", "space_group": "P2_1/c", "property": "orbital make-up of the electronic states", "method": {"name": "r²SCAN+rVV10, with Löwdin's projections of the states", "program": "our DFT code", "known_error": "In our tests on 61 crystals, our DFT code and VASP agreed within 0.05 eV on a centre and 1 point on a share nine times in ten, but another choice of orbitals often changes a share by 10 to 60% of itself, and typically moves a centre by 0.1 eV, or by 0.3 for an early metal's d and 0.7 for a metal's p."}, "notes": ["Our DFT code projects the states on free atoms' orbitals, made orthogonal by Löwdin's method, and our own script averages over energy, so counts and shares are approximate.", "A shell's centre is the mean energy of the middle 80% of its filled states, over all its element's atoms, and its marks are the means around their 10% and 90% points. Its count includes its share of the bonds, so a formally empty shell has one too.", "What a shell has below the lowest energy that is counted, as in the 2s bands of N, O and F, is left out, so its count can be short.", "Energies are from the valence-band top, and states are counted down to −12 eV. A shell may have gaps between its marks, so its centre is a mean and needn't be a level. Weight in a distant band can pull a mark far out, and the centre too.", "The shares of the highest filled and the lowest empty state are means over any states that are degenerate with them. Those within 0.3 eV can differ, since a flatter band nearby can outweigh that state.", "The rest of the states lies in shells that aren't named, such as most elements' outer s, or in no orbital, as between the atoms.", "The remaining notes are on the crystal's structure and ground state.", "In a crystal of molecules, the gap in r²SCAN+rVV10 was typically 35 to 45% narrower than by G₀W₀ in our tests."], "structure": {"cell": {"a": 10.479, "b": 7.113, "c": 6.621, "beta": 92.67}, "sites": [["C", "4e", 0.0421, 0.1814, 0.4722], ["C", "4e", 0.0855, 0.6491, 0.994], ["C", "4e", 0.1297, 0.0342, 0.4658], ["C", "4e", 0.2659, 0.0814, 0.435], ["H", "4e", 0.0754, 0.1762, 0.9527], ["H", "4e", 0.3787, 0.2318, 0.8289], ["H", "4e", 0.4255, 0.7186, 0.145], ["H", "4e", 0.4585, 0.6216, 0.8016], ["O", "4e", 0.2813, 0.2395, 0.3391], ["O", "4e", 0.3552, 0.5184, 0.9965], ["O", "4e", 0.4864, 0.6822, 0.6796], ["Cl", "4e", 0.1837, 0.6561, 0.4819]], "relaxed_in": "r²SCAN+rVV10", "starting_structure": "a measured one from the Crystallography Open Database"}, "values": {"filled_shells": {"C 2p": {"electrons_per_atom": 2.5, "centre_eV": -5.18, "lower_mark_eV": -9.9, "upper_mark_eV": -0.9}, "H 1s": {"electrons_per_atom": 0.5, "centre_eV": -6.8, "lower_mark_eV": -9.9, "upper_mark_eV": -3.7}, "O 2p": {"electrons_per_atom": 4.8, "centre_eV": -3.82, "lower_mark_eV": -8.1, "upper_mark_eV": -1.0}, "Cl 3p": {"electrons_per_atom": 5.0, "centre_eV": -2.84, "lower_mark_eV": -6.2, "upper_mark_eV": -0.7}}, "shares_within_0.3_eV_of_the_valence_band_top_percent": {"C 2p": 58, "Cl 3p": 38, "O 2p": 3, "the rest": 1}, "shares_within_0.3_eV_of_the_conduction_band_bottom_percent": {"C 2p": 74, "O 2p": 20, "Cl 3p": 2, "H 1s": 1, "the rest": 4}, "shares_of_the_highest_filled_state_percent": {"C 2p": 56, "Cl 3p": 40, "O 2p": 3, "the rest": 1}, "shares_of_the_lowest_empty_state_percent": {"C 2p": 75, "O 2p": 19, "Cl 3p": 1, "the rest": 4}}, "ground_state": {"method": "r²SCAN+rVV10", "program": "our DFT code", "energy_above_hull_meV_per_atom": 159, "magnetic_order": "none"}, "notes_on_the_results": {"notes": ["The remaining notes are on the crystal's structure and ground state.", "Its volume ends 7% smaller than in the measured structure from which it began. The calculation leaves out thermal and zero-point expansion."]}, "run_times": {"this_property": ["Our DFT code, r²SCAN+rVV10 single point with density of states (48 atoms, 48 k-points, 432-point k-mesh for the density of states): 70 s on 16 vCPUs (AMD EPYC)."]}}